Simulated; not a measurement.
{"material": "P6/mmm ThIr₅(10-10) on I4₁md NbP(001)", "family": "joints between two conductors", "design": {"substrate": "NbP", "film": "ThIr5", "fit": 1}, "method": "One abrupt interface between two stoichiometric slabs in vacuum, at 0 K, with the film strained to the substrate. Indices are on the axes of each space group's standard setting. Each crystal was relaxed beforehand in r²SCAN+rVV10 in VASP. The learned potential PET-MAD ranked its faces and endings, and with D3 chose the arrangement, and but for magnetic metals and some other magnets set the film's thinning and inner displacements and each slab's far face, which DFT holds as they are. On earlier builds of our DFT code (PAW, 480 eV, dipole correction), r²SCAN+rVV10 first relaxed up to 6 Å on each side of the interface, and the same atoms of each slab alone, for up to three pairs of endings. The reported pair is the one that then had the highest work of separation less the cost of its two cuts, which is the potential's less what the bare slabs gain in DFT. The (001) of NbP is cut with its metal outermost. Wherever its bare slab's outer plane isn't yet wholly of P, the method starts that slab again with its outer bilayer slid and turned over, so that each Nb lies over an atom of P in the next bilayer, and each P over one of Nb. The film is then joined to the substrate again. PET-MAD, with D3, tries 48 placings of the two relaxed slabs as rigid bodies, and r²SCAN+rVV10 relaxes the best. That cell ends 0.93 J/m² above the first, so the first is reported. In the reported joined cell, NbP's outer plane is still wholly of Nb. The other bare slab is the search's own, and may not be its lowest.", "check_against_measurements": {"summary": "The works were compared with published values for 30 pairs. The 6 pairs of solid elements, whose values rest on estimated surface energies, were 0.27 J/m² off (root mean square), but the 24 of a metal on a carbide, nitride or boride, mostly measured as liquid drops and then raised by 28% (the median by which the solid metals' calculated surface energies exceed their liquids' measured surface tensions), were 1.3 J/m² too high on average, and their differences hardly beat predicting none (1.15 against 1.26 J/m²). The work functions of 41 faces, nearly all of elements, were 0.31 eV off, and 0.11 eV too low on average. Works between other compounds, and the distance, are unchecked. About a fifth of the library was added after this comparison: most of its magnets, ordered alloys and semimetals, every crystal of over 24 atoms, and those with Pr, Nd or a noble gas.", "properties": {"work of separation": {"bar": "missed, with an error in a change of 1.18 J/m², against a bar of 0.45 and 1.44 for predicting no change", "least_change_taken_as_resolved": "1.45 J/m²"}, "contact potential": {"bar": "missed, with an error in a change of 0.41 eV, against a bar of 0.30 and 0.82 for predicting no change", "least_change_taken_as_resolved": "0.45 eV"}}}, "warnings": ["Nothing tests how far the two crystals would react in time, or whether this interface could be grown. Other faces, endings or oxygen contents can give very different values."], "caution": "Some of these results are doubtful; see the notes after them.", "substrate": {"formula": "NbP", "space_group": "I4_1md", "lattice_lengths_A": [3.334, 3.334, 11.399], "face": "(001)", "cells_in_the_ending": 1, "outer_planes_before_relaxing": "Nb, P at 0.9 Å, Nb at 2.8 Å", "on_the_relaxed_bare_face": "each element's outermost atom lies at a depth of 0.0 Å for P and 0.9 Å for Nb", "bare_work_function_eV": 4.6}, "film": {"formula": "ThIr5", "space_group": "P6/mmm", "lattice_lengths_A": [5.281, 5.281, 4.333], "face": "(10-10)", "cells_in_the_ending": 1, "outer_planes_before_relaxing": "Ir, Ir₂ at 0.8 Å, Ir at 1.5 Å", "on_the_relaxed_bare_face": "each element's outermost atom lies at a depth of 0.0 Å for Ir and 3.1 Å for Th", "note": "The lattice lengths are the unstrained crystal's, and the bare levels the strained film's.", "bare_work_function_eV": 5.56}, "fit": "4 cells of ThIr₅(10-10) on 8 of NbP(001), with [1-21-3] along [010], in 88.9 Å² and 152 atoms; the film is strained by +1.5% and −4.3% in the plane and +1.2% along its normal", "values": {"work_of_separation_J_per_m2": 3.35, "shortest_distance_across_A": 2.38, "contact_potential_eV": 0.96}, "standard_errors": {}, "definitions": {"work_of_separation_J_per_m2": "The energy to part the interface into two relaxed slabs, with the film still strained.", "shortest_distance_across_A": "The shortest distance between an atom of the substrate and one of the film.", "contact_potential_eV": "The film's work function less the substrate's, on the bare faces that join."}, "search": ["the learned potential PET-MAD, with D3's dispersion, relaxed 32 placings of 2 pairs of endings, and has a work of separation of 5.48 J/m² for this one, against its own bare slabs", "NbP ends, before relaxing and in one cell of its face, in Nb, P at 0.9 Å, Nb at 2.8 Å", "ThIr₅ ends, before relaxing and in one cell of its face, in Ir, Ir₂ at 0.8 Å, Ir at 1.5 Å"], "other_endings": ["ranked 0.73 J/m² behind, before the first pair was started again, was the pair with ThIr₅ ending in ThIr, Ir at 1.5 Å, Ir₂ at 2.3 Å", "only the first pair of endings was started again, so the others' values aren't given"], "bonding": "shortest distance across 2.38 Å (Ir–P, the film's atom first); contacts within 1.17 times their covalent radii and 0.7 Å of both atoms' shortest: Ir–P 4.5 per nm² at 2.38–2.71 Å, Ir–Nb 37.1 per nm² at 2.59–3.47 Å", "structure": {"cell_A": [[-6.669, 0.0, 0.0], [-3.334, -13.337, 0.0], [0.0, 0.0, 40.32]], "symbols": "P Nb P Nb P Nb P Nb P Nb P Nb P Nb P Nb P Nb P Nb P Nb P Nb P Nb P Nb P Nb P Nb P Nb P Nb P Nb P Nb P Nb P Nb P Nb P Nb P Nb P Nb P Nb P Nb P Nb P Nb P Nb P Nb P Nb P Nb P Nb P Nb P Nb P Nb P Nb P Nb Th Ir Ir Ir Ir Ir Th Ir Ir Ir Ir Ir Th Ir Ir Ir Ir Ir Th Ir Ir Ir Ir Ir Th Ir Ir Ir Ir Ir Th Ir Ir Ir Ir Ir Th Ir Ir Ir Ir Ir Th Ir Ir Ir Ir Ir Th Ir Ir Ir Ir Ir Th Ir Ir Ir Ir Ir Th Ir Ir Ir Ir Ir Th Ir Ir Ir Ir Ir", "substrate_atoms": 80, "positions_from_the_learned_potential_A": [[-5.0, -8.34, 7.11], [-3.33, -6.68, 7.99], [-6.67, -8.34, 9.92], [-5.0, -6.68, 10.89], [-6.67, -10.0, 12.78], [-5.0, -8.34, 13.72], [-5.02, -10.0, 15.62], [-3.34, -8.35, 16.57], [-4.99, -8.4, 18.49], [-3.3, -6.73, 19.25], [-5.0, -5.01, 7.11], [-3.33, -3.34, 7.99], [-6.67, -5.01, 9.92], [-5.0, -3.34, 10.89], [-6.67, -6.67, 12.78], [-5.0, -5.0, 13.72], [-5.0, -6.66, 15.65], [-3.32, -4.99, 16.6], [-4.97, -4.91, 18.44], [-3.2, -3.23, 19.43], [-5.0, -1.68, 7.11], [-3.33, -0.01, 7.99], [-6.67, -1.67, 9.92], [-5.0, -0.01, 10.89], [-6.67, -3.33, 12.78], [-5.0, -1.67, 13.72], [-5.0, -3.35, 15.62], [-3.35, -1.68, 16.54], [-5.03, -1.73, 18.43], [-3.41, -0.01, 19.22], [-8.34, -8.34, 7.11], [-6.67, -6.68, 7.99], [-3.33, -8.34, 9.92], [-8.33, -6.68, 10.89], [-3.33, -10.0, 12.78], [-8.34, -8.34, 13.72], [-8.35, -9.99, 15.62], [-6.67, -8.34, 16.58], [-8.35, -8.37, 18.44], [-6.57, -6.65, 19.45], [-1.67, -5.01, 7.11], [-6.67, -3.34, 7.99], [-3.33, -5.01, 9.92], [-1.67, -3.34, 10.89], [-3.33, -6.67, 12.78], [-1.67, -5.0, 13.72], [-8.33, -6.67, 15.64], [-6.66, -5.0, 16.59], [-1.62, -5.01, 18.53], [-6.69, -3.32, 19.48], [-1.67, -1.68, 7.11], [-6.67, -0.01, 7.99], [-3.33, -1.67, 9.92], [-1.67, -0.01, 10.89], [-3.33, -3.33, 12.78], [-1.67, -1.67, 13.72], [-1.66, -3.34, 15.63], [-6.67, -1.68, 16.53], [-1.67, -1.64, 18.39], [-3.41, -13.32, 19.23], [-5.0, -11.68, 7.11], [-3.33, -10.01, 7.99], [-6.67, -11.68, 9.92], [-5.0, -10.01, 10.89], [-6.67, -13.34, 12.78], [-5.0, -11.67, 13.72], [-1.69, -0.0, 15.62], [-3.36, -11.65, 16.53], [-5.04, -11.64, 18.39], [-3.39, -10.03, 19.65], [-8.34, -11.68, 7.11], [-6.67, -10.01, 7.99], [-3.33, -11.68, 9.92], [-8.33, -10.01, 10.89], [-10.0, -13.34, 12.78], [-8.34, -11.67, 13.72], [-5.02, -0.0, 15.62], [-6.7, -11.66, 16.54], [-8.42, -11.64, 18.43], [-6.74, -10.02, 19.27], [-3.96, -4.82, 32.94], [-5.1, -8.4, 33.21], [-1.9, -3.18, 31.78], [-1.6, -5.61, 30.71], [-3.71, -7.29, 31.1], [-4.01, -4.87, 30.07], [-6.08, -6.52, 28.56], [-2.9, -6.64, 28.6], [-3.99, -4.85, 27.08], [-3.69, -7.28, 26.11], [-1.61, -5.61, 26.49], [-6.08, -6.52, 25.6], [-4.12, -5.01, 23.98], [-5.06, -8.23, 23.96], [-2.03, -3.27, 22.78], [-1.86, -5.44, 21.24], [-3.74, -7.2, 21.93], [-4.56, -5.04, 20.8], [-8.13, -8.16, 32.94], [-9.27, -11.73, 33.21], [-6.07, -6.52, 31.78], [-5.77, -8.95, 30.71], [-7.87, -10.63, 31.1], [-8.18, -8.2, 30.07], [-3.58, -9.86, 28.56], [-7.07, -9.98, 28.6], [-8.16, -8.19, 27.08], [-7.86, -10.62, 26.11], [-5.78, -8.95, 26.49], [-3.6, -9.89, 25.34], [-8.11, -8.22, 24.04], [-9.02, -11.71, 23.95], [-6.29, -6.58, 22.16], [-5.64, -8.97, 21.37], [-7.71, -10.58, 21.85], [-8.22, -8.17, 20.92], [-5.63, -11.49, 32.94], [-3.43, -1.73, 33.21], [-3.57, -9.85, 31.78], [-3.27, -12.28, 30.71], [-2.04, -0.62, 31.1], [-5.68, -11.54, 30.07], [-7.75, -13.19, 28.56], [-4.57, -13.31, 28.6], [-5.66, -11.52, 27.08], [-2.03, -0.62, 26.11], [-3.28, -12.28, 26.49], [-7.7, -13.19, 25.56], [-5.66, -11.5, 24.0], [-3.07, -1.2, 23.76], [-3.44, -9.72, 22.49], [-3.13, -12.07, 21.52], [-2.1, -1.18, 21.18], [-5.55, -11.75, 20.94], [-6.46, -1.49, 32.94], [-7.6, -5.06, 33.21], [-7.74, -13.18, 31.78], [-4.1, -2.28, 30.71], [-6.21, -3.96, 31.1], [-6.51, -1.53, 30.07], [-1.92, -3.19, 28.56], [-5.4, -3.31, 28.6], [-6.49, -1.52, 27.08], [-6.19, -3.95, 26.11], [-4.11, -2.28, 26.49], [-2.0, -3.21, 25.31], [-6.47, -1.43, 24.19], [-7.59, -5.23, 23.97], [-7.53, -13.17, 21.92], [-4.21, -2.64, 21.76], [-6.42, -3.89, 22.08], [-6.26, -1.32, 21.37]], "relaxed_positions_A": [[-5.0, -8.34, 7.11], [-3.33, -6.68, 7.99], [-6.67, -8.34, 9.92], [-5.0, -6.68, 10.89], [-6.67, -10.0, 12.78], [-5.0, -8.34, 13.72], [-5.0, -9.99, 15.62], [-3.32, -8.34, 16.59], [-4.98, -8.38, 18.53], [-3.24, -6.75, 19.35], [-5.0, -5.01, 7.11], [-3.33, -3.34, 7.99], [-6.67, -5.01, 9.92], [-5.0, -3.34, 10.89], [-6.67, -6.67, 12.78], [-5.0, -5.0, 13.72], [-4.99, -6.67, 15.65], [-3.32, -5.01, 16.62], [-4.97, -4.95, 18.49], [-3.2, -3.27, 19.48], [-5.0, -1.68, 7.11], [-3.33, -0.01, 7.99], [-6.67, -1.67, 9.92], [-5.0, -0.01, 10.89], [-6.67, -3.33, 12.78], [-5.0, -1.67, 13.72], [-4.98, -3.35, 15.63], [-3.33, -1.67, 16.56], [-5.01, -1.72, 18.46], [-3.38, 0.02, 19.31], [-8.34, -8.34, 7.11], [-6.67, -6.68, 7.99], [-3.33, -8.34, 9.92], [-8.33, -6.68, 10.89], [-3.33, -10.0, 12.78], [-8.34, -8.34, 13.72], [-8.33, -9.99, 15.62], [-6.66, -8.35, 16.61], [-8.33, -8.42, 18.48], [-6.65, -6.68, 19.51], [-1.67, -5.01, 7.11], [-6.67, -3.34, 7.99], [-3.33, -5.01, 9.92], [-1.67, -3.34, 10.89], [-3.33, -6.67, 12.78], [-1.67, -5.0, 13.72], [-8.32, -6.67, 15.64], [-6.64, -4.99, 16.61], [-1.61, -5.02, 18.53], [-6.69, -3.29, 19.51], [-1.67, -1.68, 7.11], [-6.67, -0.01, 7.99], [-3.33, -1.67, 9.92], [-1.67, -0.01, 10.89], [-3.33, -3.33, 12.78], [-1.67, -1.67, 13.72], [-1.66, -3.35, 15.63], [-6.66, -1.67, 16.54], [-1.66, -1.64, 18.41], [-3.39, -13.34, 19.29], [-5.0, -11.68, 7.11], [-3.33, -10.01, 7.99], [-6.67, -11.68, 9.92], [-5.0, -10.01, 10.89], [-6.67, -13.34, 12.78], [-5.0, -11.67, 13.72], [-1.67, 0.0, 15.61], [-3.34, -11.66, 16.56], [-5.02, -11.65, 18.42], [-3.38, -10.02, 19.64], [-8.34, -11.68, 7.11], [-6.67, -10.01, 7.99], [-3.33, -11.68, 9.92], [-8.33, -10.01, 10.89], [-10.0, -13.34, 12.78], [-8.34, -11.67, 13.72], [-5.0, 0.0, 15.62], [-6.68, -11.66, 16.56], [-8.4, -11.65, 18.48], [-6.69, -10.05, 19.39], [-3.99, -4.82, 33.1], [-5.13, -8.39, 33.38], [-1.93, -3.18, 31.94], [-1.63, -5.61, 30.87], [-3.73, -7.29, 31.26], [-4.04, -4.86, 30.23], [-6.11, -6.52, 28.72], [-2.93, -6.64, 28.76], [-4.02, -4.85, 27.24], [-3.72, -7.28, 26.27], [-1.64, -5.61, 26.65], [-6.12, -6.53, 25.73], [-4.12, -4.97, 24.16], [-5.03, -8.2, 24.1], [-1.97, -3.18, 22.92], [-1.86, -5.43, 21.42], [-3.72, -7.18, 22.11], [-4.56, -5.08, 20.84], [-8.16, -8.15, 33.1], [-9.3, -11.73, 33.38], [-6.1, -6.51, 31.94], [-5.8, -8.94, 30.87], [-7.9, -10.62, 31.26], [-8.21, -8.2, 30.23], [-3.61, -9.85, 28.72], [-7.1, -9.97, 28.76], [-8.19, -8.18, 27.24], [-7.89, -10.61, 26.27], [-5.8, -8.94, 26.65], [-3.61, -9.87, 25.45], [-8.13, -8.18, 24.18], [-9.01, -11.65, 24.09], [-6.28, -6.57, 22.24], [-5.6, -8.94, 21.47], [-7.6, -10.59, 22.04], [-8.21, -8.19, 21.07], [-5.66, -11.49, 33.1], [-3.46, -1.72, 33.38], [-3.6, -9.85, 31.94], [-3.3, -12.28, 30.87], [-2.07, -0.62, 31.26], [-5.71, -11.53, 30.23], [-7.78, -13.19, 28.72], [-4.6, -13.31, 28.76], [-5.69, -11.52, 27.24], [-2.05, -0.61, 26.27], [-3.3, -12.28, 26.65], [-7.71, -13.11, 25.75], [-5.68, -11.5, 24.17], [-3.33, -1.4, 24.11], [-3.42, -9.76, 22.58], [-2.93, -12.09, 21.58], [-1.99, -1.29, 21.07], [-5.41, -11.79, 21.08], [-6.49, -1.49, 33.1], [-7.63, -5.06, 33.38], [-7.76, -13.18, 31.94], [-4.13, -2.28, 30.87], [-6.24, -3.95, 31.26], [-6.54, -1.53, 30.23], [-1.94, -3.19, 28.72], [-5.43, -3.31, 28.76], [-6.52, -1.52, 27.24], [-6.22, -3.95, 26.27], [-4.14, -2.28, 26.65], [-1.97, -3.2, 25.46], [-6.44, -1.4, 24.3], [-7.5, -5.15, 24.09], [-7.34, -13.27, 22.12], [-4.16, -2.72, 21.86], [-6.41, -3.89, 22.13], [-6.14, -1.3, 21.47]], "largest_force_eV_per_A": 0.055}, "notes_on_the_results": {"warnings": ["Alone, the slab of NbP has rearranged, moving an atom of Nb by 2.0 Å. Its bare levels are that slab's, and the work is measured against it.", "Alone, the slab of ThIr₅ has rearranged, moving an atom of Ir by 1.6 Å. Its bare levels are that slab's, and the work is measured against it.", "The new slab is one more start, and not a search of the face's reconstructions, and the second joined cell is one more placing. A lower joined cell would have a higher work, and could have another line-up and dipole. The comparison with measurements had each search's own bare slabs and joined cell, so it doesn't test a work that is found this way.", "The pairs of endings were ranked before this one was started again, and another could come first if it were too. The standard errors don't allow for that."]}, "run_times": ["structure search with the learned potential PET-MAD and D3 (152 atoms): 221 s on 16 vCPUs (Intel Xeon).", "r²SCAN+rVV10 relaxation of a slab in our DFT code, 5 runs (72 to 152 atoms): 211 to 1,625 s each on 16 vCPUs (AMD EPYC).", "r²SCAN+rVV10 single point of a slab in our DFT code, 2 runs (152 atoms): 321 to 377 s each on 60 vCPUs (AMD EPYC, Intel Xeon).", "r²SCAN+rVV10 single point of a slab in our DFT code, 3 runs (72 to 80 atoms): 99 to 261 s each on 16 vCPUs (AMD EPYC).", "r²SCAN+rVV10 single point of a slab in our DFT code, 2 runs (152 atoms): 441 to 495 s each on 60 vCPUs (AMD EPYC).", "r²SCAN+rVV10 single point of a slab in our DFT code, 2 runs (80 atoms): 89 to 173 s each on 16 vCPUs (AMD EPYC, Intel Xeon).", "r²SCAN+rVV10 single point of a slab in our DFT code (72 atoms): 89 s on 32 vCPUs (AMD EPYC).", "r²SCAN+rVV10 relaxation of a slab in our DFT code (80 atoms): 135 s on 16 vCPUs (AMD EPYC).", "search of a film's placings with the learned potential PET-MAD and D3 (152 atoms): 113 s on 16 vCPUs (AMD EPYC).", "r²SCAN+rVV10 relaxation of a slab in our DFT code (152 atoms): 1,591 s on 32 vCPUs (Intel Xeon)."]}